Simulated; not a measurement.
{"formula": "KCuF5", "space_group": "Immm", "property": "electric field gradients and quadrupole couplings", "method": {"name": "r²SCAN", "program": "dft", "known_error": "In our tests on 74 crystals, none a known magnet or with a U, 83 quadrupole couplings lay typically 10% from the measured ones, but small ones can be far off, and in four salts with nearly degenerate d orbitals Fe's Mössbauer splittings were mostly 1.6 to 3 times too large."}, "notes": ["The gradients are for atoms at rest. Vzz is the tensor's principal value of largest size. A coupling is the size of eQVzz/h, for the isotope's tabulated quadrupole moment Q (Stone, IAEA, INDC(NDS)-0833, 2021). A site's number counts its element's sites in the structure's order.", "The gradients are those of the magnetic state, whose order, uneven filling of the orbitals or slight distortion can give a site a gradient or an asymmetry that the structure's symmetry forbids. Where it makes a site's atoms differ, the largest is given. An NQR line leaves out the hyperfine field of that order, which would split it.", "The remaining notes are on the crystal's structure and ground state.", "r²SCAN can choose the wrong magnetic order, or give one to a crystal that really has none."], "caution": "Some of these results are doubtful; see the notes after them.", "values": {"sites": {"K": {"Vzz_1e21_V_per_m2": 0.46, "asymmetry": 0.84, "isotope": "39K", "quadrupole_coupling_size_MHz": 0.668, "highest_NQR_line_MHz": 0.371}, "Cu": {"Vzz_1e21_V_per_m2": -4.31, "asymmetry": 0.11, "Vzz_axis": "along a (towards a neighbouring F)", "isotope": "63Cu", "quadrupole_coupling_size_MHz": 22.9, "highest_NQR_line_MHz": 11.5}, "F1": {"Vzz_1e21_V_per_m2": 27.6, "asymmetry": 0.08}, "F2": {"Vzz_1e21_V_per_m2": 26.0, "asymmetry": 0.0}}}, "structure": {"cell": {"a": 3.899, "b": 5.87, "c": 8.517}, "sites": [["K", "2a", 0, 0, 0], ["Cu", "2c", 0.5, 0.5, 0], ["F", "2d", 0.5, 0, 0.5], ["F", "8l", 0, 0.2156, 0.3567]], "relaxed_in": "r²SCAN", "starting_structure": "a calculated one from the Alexandria database"}, "ground_state": {"method": "r²SCAN", "program": "dft", "energy_above_hull_meV_per_atom": 20, "magnetic_order": "antiferromagnetic"}, "notes_on_the_results": {"notes": ["By Löwdin's projections, Cu's d orbitals hold 8.72 electrons, and dxy + dx²−y² − (dxz + dyz)/2 − dz² is −0.28, with z along the axis of Vzz. These counts move charge from anions to cations, so they compare only between sites with like neighbours, and to about 0.03 electron. A positive imbalance makes Vzz more positive, but uneven p orbitals, which aren't counted, often outweigh it.", "Where the asymmetry is near 1, Vzz's sign and axis say little.", "The remaining notes are on the crystal's structure and ground state.", "Without a U, the gap in r²SCAN of a compound with moments on an open d shell can be several times too narrow."]}, "run_times": {"this_property": ["r²SCAN single point with electric field gradients (14 atoms, 245 k-points, spin-polarised): 36 s on 16 vCPUs (Intel Xeon).", "r²SCAN single point (14 atoms, 245 k-points, spin-polarised): 21 s on 16 vCPUs (AMD EPYC).", "Together these used 15 vCPU-minutes."]}}